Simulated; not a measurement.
{"formula": "HfO2", "space_group": "P2_1/c", "property": "point defect", "of": {"defect": "C on Hf's site"}, "method": {"name": "HSE06 supercell at one k-point, with the atoms relaxed from where r²SCAN left them after a search in PBEsol, and corrected for its size, with r²SCAN's changes of energy in a larger supercell of 144 atoms", "program": "VASP 6.6.1, with our DFT code for the band gap and the permittivities, and pydefect 0.10.1 for the correction", "known_error": "This sort of defect wasn't checked systematically, but donors' levels deeper than 0.1 eV were 0.3 eV from measured ones on average, and anion vacancies' 0.5 eV; it binds localised holes less deeply than our study in r²SCAN, by up to 2 eV in the widest gaps; those tests had no larger supercell and no relaxation in the hybrid. This method failed a later check on impurities of many sorts, though it would have passed without the cases in Ge. It missed 11 of 52 measured levels, and we allowed at most a fifth. With each missed one put at a band edge, it was off by 17% of the gap on average, and a guess of mid-gap by 24%. That leaves out 54 more, which it hadn't settled or hadn't been run for. Of the 33 in hosts other than Ge it missed 2, and was off by 9%, against that guess's 24%."}, "notes": ["Charges from +4 to −4 were calculated, in a supercell of 72 atoms whose images lie 9.5 Å apart. There, at one mean-value k-point, away from Γ, VASP relaxed 101 defect structures with PBEsol, and then, with r²SCAN, the best at each charge that the defect held. A relaxation stops, often at its first step in the second functional, once it is predicted to gain under 4 meV more in the first or 8 meV in the second, and that gain is counted. One that runs out of steps may have up to 50 meV left. The size correction (after Kumagai and Oba) uses a static permittivity of 15 to 20 by axis.", "An electron that might trap itself beside it wasn't sought. This C has no valence electron left to give once the defect's charge is 0, so at +2 the further holes are on the host's atoms. Only the nearest neighbours are listed, so longer bonds may be left out.", "The remaining notes are on the crystal's structure and ground state.", "The gap in r²SCAN is typically 20 to 30% too narrow, by our tests."], "caution": "Some of these results are doubtful; see the notes after them.", "structure": {"cell": {"a": 5.115, "b": 5.181, "c": 5.296, "beta": 99.48}, "sites": [["Hf", "4e", 0.2238, 0.0419, 0.2918], ["O", "4e", 0.0519, 0.7424, 0.5216], ["O", "4e", 0.4302, 0.1667, 0.6556]], "relaxed_in": "r²SCAN", "starting_structure": "a measured one from the Crystallography Open Database"}, "values": {"host_band_gap_eV": 5.72, "stable_charges": null, "transition_levels": [{"charges": "+3/+2", "above_valence_band_eV": null, "below_conduction_band_eV": null}, {"charges": "+2/+1", "above_valence_band_eV": null, "below_conduction_band_eV": null}, {"charges": "+1/0", "above_valence_band_eV": 0.74, "below_conduction_band_eV": 4.98}, {"charges": "0/-2", "above_valence_band_eV": 4.31, "below_conduction_band_eV": 1.41}, {"charges": "-2/-4", "above_valence_band_eV": 4.93, "below_conduction_band_eV": 0.78}]}, "ground_state": {"method": "r²SCAN", "program": "our DFT code", "energy_above_hull_meV_per_atom": 0, "magnetic_order": "none"}, "notes_on_the_results": {"notes": ["VASP then relaxed the perfect cell and ten of the defect's structures in HSE06, on the same lattice. The perfect cell's atoms moved by up to 0.01 Å, which gained 0.02 eV, and the defect's structures were given the same moves beforehand. The valence-band top is the perfect cell's highest level, moved by r²SCAN's step from its k-point to the true top. The gap of 5.72 eV is HSE06's by our DFT code on r²SCAN's structure, plus the 0.03 eV by which relaxing widened it at the cell's k-point. These values leave out spin–orbit coupling, which hardly changes the ground state's gap.", "The study in r²SCAN has these doubts. The closed shell at a charge of +2 came out unstable beside a stable open one, from whose structure it wasn't started. So a lower form or spin of it may have been missed, and its energy and levels aren't settled. By this method a hole also traps itself in the perfect crystal, by 0.40 eV, so no more than the rest of its depth binds it to the defect. The hybrid started only from its structures, so a level beside a charge of +2 isn't settled here either.", "With r²SCAN, VASP also relaxed the states that are stable or nearly so in a larger supercell, of 144 atoms whose images lie 12.4 Å apart, and corrected them likewise. That changed their energies by +0.31 eV at +3, +0.18 eV at +2, +0.08 eV at +1, +0.07 eV at 0, +0.07 eV at −1, +0.05 eV at −2, +0.05 eV at −3 and 0.00 eV at −4. HSE06 wasn't run in that cell, and its energies at those charges are given the same changes.", "As the Fermi level rises through the gap, the defect's charge seems to go from +3 to +2, then +1, then 0, then −2, then −4. (+3/+2) isn't settled, and came out 0.40 eV above the valence-band top and 5.32 eV below the conduction-band bottom. (+2/+1) isn't settled, and came out 0.46 eV above the valence-band top and 5.25 eV below the conduction-band bottom. (+1/0) lies 0.74 eV above the valence-band top and 4.98 eV below the conduction-band bottom. (0/−2) lies 4.31 eV above the valence-band top and 1.41 eV below the conduction-band bottom. It takes more than one electron at once (negative U), and there the charge −1 lies 0.17 eV higher. (−2/−4) lies 4.93 eV above the valence-band top and 0.78 eV below the conduction-band bottom. It takes more than one electron at once (negative U), and there the charge −3 lies 0.14 eV higher.", "Counting from the valence-band top, the study from r²SCAN's energies, in HSE06's gap of 5.69 eV on r²SCAN's structure, has (+3/+1) unsettled at 0.11 eV; (+1/0) at 1.00 eV; (0/−2) at 4.13 eV; (−2/−4) at 4.77 eV. That study's energy at a charge of +1 isn't plain r²SCAN's, whose self-interaction tends to spread a carrier. The trapped hole's energy is taken from its orbital, as calculated in the same structure without that carrier. Not all of that study's levels are settled.", "At a charge of 0, it has 3 O at 1.28 to 1.31 Å, where Hf had 7 O at 2.04 to 2.25 Å (of which 4 O are now 3.14 to 3.38 Å away), and lies 1.3 Å off the site. At a charge of +1, with one unpaired electron and 86% of the atoms' spin on two O, it has 3 O at 1.28 to 1.30 Å, where Hf had 7 O at 2.04 to 2.25 Å (of which 4 O are now 3.12 to 3.44 Å away), and lies 1.3 Å off the site. At a charge of −2, it has 2 O at 1.30 Å, where Hf had 7 O at 2.04 to 2.25 Å (of which 5 O are now 2.56 to 4.08 Å away), and lies 1.8 Å off the site. At a charge of +2, it has 3 O at 1.29 Å, where Hf had 7 O at 2.04 to 2.25 Å (of which 4 O are now 2.74 to 3.38 Å away), and lies 1.3 Å off the site, and one O atom has moved 1.1 Å off its site, and two O have formed a bond of 1.48 Å. At a charge of +3, with one unpaired electron and 91% of the atoms' spin on two O, it has 3 O at 1.29 Å, where Hf had 7 O at 2.04 to 2.25 Å (of which 4 O are now 2.64 to 3.39 Å away), and lies 1.4 Å off the site, and one O atom has moved 1.2 Å off its site, and two O have formed a bond of 1.33 Å.", "At a charge of +4 it can rearrange, but the best such structure that was found misses being stable by 0.06 eV where it comes nearest: it has 3 O at 1.26 to 1.34 Å, where Hf had 7 O at 2.04 to 2.25 Å (of which 4 O are now 2.97 to 4.01 Å away), and lies 1.2 Å off the site, and 2 O atoms have moved 1.1 Å away from the defect's site, and two O have formed a bond of 1.46 Å.", "The defect's own relaxation in HSE06 gained 0.03 eV at +4, 0.08 eV at +3, 0.03 eV at +2, 0.02 eV at +1, 0.02 eV at 0, 0.01 eV at −1, 0.01 eV at −2, 0.01 eV at −3 and 0.01 eV at −4. With self-interaction taken out, the study in r²SCAN traps a hole 1.00 eV from the valence-band top, at a charge of +1. Methods can differ by half an eV or more on such a carrier, even on one structure.", "The following capture's numbers are only for information, and aren't settled, since one of its two states isn't counted as stable. At a charge of −2 the defect can capture a hole from the valence-band top, which frees 4.14 eV. The atoms then move, by 6.3 amu^½ Å in mass-weighted distance, and give 3.13 eV to phonons, so the emission peaks at 1.01 eV. Of that relaxation, 0.32 eV is the correction for the cell's size, mostly for the ions' polarisation beyond it. The motion and its forces are only those within the cell. By the forces that set off that motion, the phonons' mean energy is 59 meV, and so the Huang–Rhys factor is 53. That makes the band 1.02 eV wide at half its height in the cold, and 1.12 eV at 300 K. The two states' parabolas cross 0.08 eV up, which is the classical barrier to capture without light. Any error in HSE06's gap passes into these energies. This capture is at the level (−1/−2), 4.14 eV above the valence-band top and 1.57 eV below the conduction-band bottom. That isn't among the levels above, since the state at a charge of −1 misses being stable by 0.17 eV where it comes nearest. In that state, with one unpaired electron and 64% of the atoms' spin on one C, it has 3 O at 1.37 to 1.40 Å, where Hf had 7 O at 2.04 to 2.25 Å (of which 4 O are now 3.00 to 3.18 Å away), and lies 1.0 Å off the site.", "HSE06 often makes so wide a gap too narrow, by a few tenths of an eV or, in the widest, by over 2 eV, so levels may lie further from one edge or both than is given, and one just inside the true gap may be missed.", "This defect has no settled list of stable charges in r²SCAN, HSE06 or DD-RSH-CAM, so the functionals aren't compared on those, or on whether it has donor or acceptor levels. Of the levels that can be compared, (+1/0) differs most: r²SCAN, HSE06 and DD-RSH-CAM put it 18%, 13% and 24% of the way up their gaps, and differ by 11% of the gap. Levels that aren't settled in r²SCAN, HSE06 or DD-RSH-CAM are left out of this comparison, and the functionals may differ more on those. These results aren't independent: each hybrid starts from r²SCAN's structures and spins and tries no other charge, and r²SCAN takes HSE06's band edges.", "Across a series of dopants on Hf's site in this crystal, r²SCAN and HSE06 agree on the trend of the levels that both give as values. Among 7 dopants, 18 pairs of those levels have the same charges and lie at least 5% of the gap apart in some functional, and both put 18 of these pairs in the same order. That leaves out any level that one of them doesn't settle, on which they may agree less. On whether a dopant can turn positive, negative, both or neither anywhere in the gap, they agree for 7 of the 7 whose stable charges both give. DD-RSH-CAM has too few of those levels to be compared."]}, "run_times": {"this_property": ["Our DFT code, r²SCAN single point (12 atoms, 72 k-points): 15 s on 4 vCPUs (Intel Xeon).", "Our DFT code, HSE06 single point with band energies (12 atoms, 40 k-points, bands at 5 k-points): 63 s on 16 vCPUs (Intel Xeon).", "Our DFT code, r²SCAN single point with band energies (12 atoms, 126 k-points, bands at 4 k-points): 15 s on 4 vCPUs (Intel Xeon).", "Our DFT code, r²SCAN DFPT Γ-point phonons, permittivity and Born charges with their ground state (12 atoms, 72 k-points, further k-points of its own for the field's response): 29 s on 16 vCPUs (Intel Xeon).", "pydefect, finite-size charge corrections, 129 runs: 1 to 4 s each on 4 vCPUs, summing to 5.5 min.", "Its runs, timed or not, include those on the perfect crystal, and the semilocal search for the defect's structures."]}}